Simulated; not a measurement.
{"formula": "Zr6FeNi", "space_group": "Amm2", "property": "plasma frequency and Fermi velocity", "method": {"name": "r²SCAN", "program": "The DFT code and BoltzTraP2 26.3.1", "known_error": "In our tests on 28 metals, its plasma frequencies missed the measured ones by 13% in the median and were mostly too high, most of all in the magnets Fe and FeSn, at 1.7 and 2.6 times the measured."}, "notes": ["BoltzTraP2 interpolated the bands from 296 irreducible k-points. The sums over the Fermi surface are at 300 K, without spin–orbit coupling. The plasma frequency is Drude's, unscreened. All electrons are taken to have one mean free path λ, which isn't calculated. Correlations that make electrons heavier are left out.", "These are the figures of the magnetic order that is given, and can change much with that order.", "The remaining notes are on the crystal's structure and ground state.", "r²SCAN puts the magnetic metals Cr, Fe and Co too low in energy beside many of their compounds, so one that has been made can seem unstable, most of all where that element is among its competing phases.", "r²SCAN can give a metal moments that are too large, or that the real one lacks, and can choose the wrong order."], "values": {"plasma_frequency_eV": 2.17, "rms_fermi_velocity_1e5_m_per_s": 1.87, "resistivity_times_mean_free_path_1e-16_ohm_m2": 21.5, "lowest_plasma_frequency_eV": 1.42, "highest_plasma_frequency_eV": 3.06, "resistivity_times_mean_free_path_along_best_axis_1e-16_ohm_m2": 11.7, "resistivity_times_mean_free_path_along_worst_axis_1e-16_ohm_m2": 44.1}, "structure": {"cell": {"a": 9.015, "b": 3.268, "c": 10.903}, "sites": [["Zr", "2a", 0, 0, 0], ["Zr", "2b", 0.5, 0, 0.1533], ["Zr", "4c", 0.195, 0, 0.7111], ["Zr", "4c", 0.3043, 0, 0.4416], ["Fe", "2a", 0, 0, 0.3079], ["Ni", "2b", 0.5, 0, 0.8495]], "relaxed_in": "r²SCAN", "starting_structure": "a calculated one from the Open Quantum Materials Database"}, "ground_state": {"method": "r²SCAN", "program": "dft", "energy_above_hull_meV_per_atom": 46, "magnetic_order": "antiferromagnetic"}, "notes_on_the_results": {"notes": ["The plasma frequency is 3.06 eV along b, 1.66 along a and 1.42 along c, with a root mean square of 2.17. On their own k-mesh, these sums have 1.03 states per eV and atom at the Fermi level.", "The resistivity times λ is 11.7 × 10⁻¹⁶ Ω m² along b, 31.5 along a and 44.1 along c, with a harmonic mean of 21.5."]}, "run_times": {"this_property": ["r²SCAN single point with band energies, 5 runs (16 atoms, 264 k-points, spin-polarised): from 64 s (bands at 56 k-points) to 2.6 min (bands at 320 k-points) on 16 vCPUs (AMD EPYC), summing to 9.7 min.", "BoltzTraP2, band interpolation and Boltzmann transport, 3 runs (16 atoms, 32 bands): from 4 s (56 irreducible k-points) to 6 s (296 irreducible k-points) on 4 vCPUs (AMD EPYC), summing to 14 s.", "Together these used 2.6 vCPU-hours."]}}